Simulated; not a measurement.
{"formula": "Y2NiGe3", "space_group": "Pmm2", "property": "electric field gradients and quadrupole couplings", "method": {"name": "r²SCAN", "program": "our DFT code", "known_error": "In our tests on 74 crystals, 83 quadrupole couplings of various elements lay typically 10% from the measured ones, and within 25% four times in five, though small ones can be far off."}, "notes": ["The gradients are for atoms at rest. Vzz is the tensor's principal value of largest size. A coupling is the size of eQVzz/h, for the isotope's tabulated quadrupole moment Q (Stone, IAEA, INDC(NDS)-0833, 2021). A site's number counts its element's sites in the structure's order.", "The gradient at Ni is less sure than the known error says. In our repeats of gradients over 0.3 × 10²¹ V/m² that passed our other checks, our DFT code's and VASP's sizes differed by over a quarter at 17 of 48 sites of Ni and 12 of 44 of Ir, against 4% of all others."], "caution": "Some of these results are doubtful; see the notes after them.", "values": {"sites": {"Y1": {"Vzz_1e21_V_per_m2": 2.19, "asymmetry": 0.91}, "Y2": {"Vzz_1e21_V_per_m2": 1.03, "asymmetry": 0.22}, "Ni": {"Vzz_1e21_V_per_m2": -2.34, "asymmetry": 0.12, "isotope": "61Ni", "quadrupole_coupling_size_MHz": 9.17, "highest_NQR_line_MHz": 4.6}, "Ge1": {"Vzz_1e21_V_per_m2": 10.2, "asymmetry": 0.1, "Vzz_axis": "along b", "isotope": "73Ge", "quadrupole_coupling_size_MHz": 48.5, "highest_NQR_line_MHz": 8.08}, "Ge2": {"Vzz_1e21_V_per_m2": 11.7, "asymmetry": 0.91, "Vzz_axis": "along c (towards a neighbouring Ge)", "isotope": "73Ge", "quadrupole_coupling_size_MHz": 55.5, "highest_NQR_line_MHz": 8.6}, "Ge3": {"Vzz_1e21_V_per_m2": 7.59, "asymmetry": 0.75, "Vzz_axis": "along b", "isotope": "73Ge", "quadrupole_coupling_size_MHz": 36.0, "highest_NQR_line_MHz": 5.71}}}, "structure": {"cell": {"a": 4.05, "b": 4.175, "c": 6.992}, "sites": [["Y", "1a", 0, 0, 0], ["Y", "1b", 0, 0.5, 0.4915], ["Ni", "1c", 0.5, 0, 0.313], ["Ge", "1c", 0.5, 0, 0.637], ["Ge", "1d", 0.5, 0.5, 0.1801], ["Ge", "1d", 0.5, 0.5, 0.8274]], "relaxed_in": "r²SCAN", "starting_structure": "a calculated one from the Materials Project"}, "ground_state": {"method": "r²SCAN", "program": "our DFT code", "energy_above_hull_meV_per_atom": 43, "magnetic_order": "none"}, "notes_on_the_results": {"notes": ["By Löwdin's projections, Ge1's p orbital along the axis of Vzz holds 0.86 electrons, and the two across it 1.11 each on average; Ge2's p orbital along the axis of Vzz holds 0.90 electrons, and the two across it 1.16 each on average; Ge3's p orbital along the axis of Vzz holds 0.88 electrons, and the two across it 1.05 each on average. These counts move charge from anions to cations, so they compare only between sites with like neighbours, and to about 0.03 electron. In our tests such counts followed large changes of a gradient, but not always those of about 10%.", "At Y1, Y2 and Ni, a coarser mesh of k-points may change the gradient by up to a quarter, or by 0.04 × 10²¹ V/m² where it is small.", "Where the asymmetry is near 1, Vzz's sign and axis say little.", "The remaining notes are on the crystal's structure and ground state.", "Another structure of this formula, one built by analogy with a form of Ce₂NiGe₃, in space group P6/mmm, lies 39 meV per atom below the crystal."]}, "run_times": {"this_property": ["Our DFT code, r²SCAN single point with electric field gradients (6 atoms, 3,360 k-points): 38 s on 16 vCPUs (AMD EPYC).", "Our DFT code, r²SCAN single point with electric field gradients (6 atoms, 1,584 k-points): 66 s on 4 vCPUs (Intel Xeon).", "Our DFT code, r²SCAN single point (6 atoms, 720 k-points): 49 s on 4 vCPUs (Intel Xeon).", "Together these used 18 vCPU-minutes."]}}